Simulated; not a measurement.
{"formula": "BaSrCu2S2F2", "space_group": "P4mm", "property": "phonon spectrum", "method": {"name": "harmonic phonons by finite displacements in r²SCAN", "program": "The DFT code for the forces and phonopy 4.13 for the interpolation, with our own scripts for the force constants and sums", "known_error": "In our tests of r²SCAN on insulators without moments, the highest optical frequency at Γ, without any longitudinal shift, was typically 1.3% from the measured one (91 crystals) and the entropy at 298 K 1.2% (62), with nine in ten within about 6 and 4%, but one soft polar mode was 30% too low."}, "notes": ["The force constants are from frozen waves at 8 distinct wavevectors, on a superlattice that is at least 11 Å across.", "The LO–TO splitting is from Born charges and ε∞ found by perturbation theory with r²SCAN.", "The optical frequencies at Γ are without the shift of the longitudinal modes.", "The sums over the modes are given whether or not the crystal survives to each temperature, and leave out anharmonicity and thermal expansion.", "An instability between the calculated wavevectors could be missed, as could a weak one to a uniform strain.", "The Debye temperature is that of a Debye spectrum with the same mean frequency, and can lie far from the usual one, which rests on the sound waves.", "The dispersion's lines are in the reciprocal axes of the conventional cell, and run from Γ up to the wave that doubles the primitive cell. A point with * is interpolated, which is least sure for the lowest branches, and can make a real mode imaginary. At ζ = 0 the longitudinal modes have their shift for that direction.", "The remaining notes are on the crystal's structure and ground state.", "r²SCAN puts Cu's and Ag's filled d levels too high, so such a compound's gap is typically 0.6 to 1.1 eV too narrow, and can close."], "values": {"has_imaginary_modes": false, "highest_frequency_cm-1": 387, "optical_frequencies_at_gamma_cm-1": [58, 58, 68, 68, 94, 96, 96, 109, 152, 152, 159, 168, 224, 224, 226, 228, 228, 274, 304, 304, 310], "highest_longitudinal_frequency_at_gamma_cm-1": 387, "frequencies_at_zone_boundary_cm-1": {"Z": [43, 43, 48, 48, 64, 64, 73, 80, 94, 95, 95, 152, 152, 162, 218, 224, 224, 226, 227, 227, 272, 304, 304, 387], "X": [54, 56, 65, 67, 80, 83, 87, 90, 98, 108, 155, 167, 190, 195, 195, 203, 244, 244, 261, 272, 274, 275, 295, 301], "R": [56, 57, 68, 72, 79, 79, 83, 90, 96, 102, 159, 170, 190, 190, 195, 197, 249, 255, 261, 268, 272, 272, 295, 300], "M": [69, 71, 72, 78, 82, 82, 99, 107, 107, 121, 159, 159, 196, 200, 222, 222, 230, 235, 244, 244, 270, 270, 328, 341], "A": [71, 72, 74, 78, 83, 83, 97, 106, 106, 120, 159, 159, 196, 200, 224, 224, 230, 234, 242, 242, 270, 270, 328, 341]}, "dispersion_cm-1": {"(ζ, 0, 0)": {"ζ = 0": [0, 0, 0, 58, 58, 68, 68, 94, 96, 96, 109, 152, 159, 168, 188, 224, 226, 227, 228, 274, 284, 304, 305, 310], "ζ = 1/8*": [22, 29, 47, 59, 64, 70, 70, 94, 95, 98, 116, 156, 160, 165, 195, 225, 227, 228, 234, 272, 286, 298, 302, 310], "ζ = 1/4*": [38, 55, 61, 67, 71, 75, 86, 92, 93, 95, 139, 158, 166, 168, 204, 220, 231, 237, 244, 270, 286, 290, 294, 308], "ζ = 3/8*": [49, 59, 66, 68, 79, 81, 87, 89, 91, 110, 153, 160, 178, 183, 207, 208, 237, 248, 250, 271, 279, 283, 293, 304], "ζ = 1/2": [54, 56, 65, 67, 80, 83, 87, 90, 98, 108, 155, 167, 190, 195, 195, 203, 244, 244, 261, 272, 274, 275, 295, 301]}, "(ζ, ζ, 0)": {"ζ = 0": [0, 0, 0, 58, 58, 68, 68, 94, 96, 96, 109, 152, 159, 168, 188, 224, 226, 227, 228, 274, 284, 304, 305, 310], "ζ = 1/8*": [39, 39, 56, 65, 66, 72, 73, 93, 93, 107, 116, 160, 163, 167, 201, 221, 229, 231, 236, 270, 291, 293, 295, 314], "ζ = 1/4": [61, 62, 65, 72, 74, 83, 87, 90, 103, 125, 130, 156, 176, 194, 214, 220, 235, 240, 253, 261, 265, 277, 308, 324], "ζ = 3/8*": [64, 66, 70, 77, 83, 84, 94, 100, 108, 123, 151, 159, 202, 202, 216, 219, 230, 238, 241, 259, 266, 266, 322, 335], "ζ = 1/2": [69, 71, 72, 78, 82, 82, 99, 107, 107, 121, 159, 159, 196, 200, 222, 222, 230, 235, 244, 244, 270, 270, 328, 341]}, "(0, 0, ζ)": {"ζ = 0": [0, 0, 0, 58, 58, 68, 68, 94, 96, 96, 112, 152, 152, 168, 210, 224, 224, 226, 228, 228, 274, 304, 304, 387], "ζ = 1/8*": [13, 13, 20, 57, 57, 68, 68, 94, 96, 96, 110, 152, 152, 167, 211, 224, 224, 226, 228, 228, 274, 304, 304, 387], "ζ = 1/4*": [25, 25, 40, 56, 56, 66, 66, 94, 95, 95, 103, 152, 152, 165, 214, 224, 224, 226, 228, 228, 273, 304, 304, 387], "ζ = 3/8*": [36, 36, 52, 52, 59, 64, 64, 92, 94, 95, 95, 152, 152, 163, 217, 224, 224, 226, 227, 227, 273, 304, 304, 387], "ζ = 1/2": [43, 43, 48, 48, 64, 64, 73, 80, 94, 95, 95, 152, 152, 162, 218, 224, 224, 226, 227, 227, 272, 304, 304, 387]}}, "density_of_states": {"bin_width_cm-1": 20, "percent_of_modes": [0, 1, 5, 16, 14, 6, 2, 6, 5, 4, 7, 9, 7, 9, 4, 4, 3, 0, 0, 0]}, "mean_frequency_cm-1": 169, "mean_frequency_by_element_cm-1": {"Ba": 108, "Sr": 132, "Cu": 84, "S": 215, "F": 256}, "debye_temperature_of_the_mean_frequency_K": 324, "widest_gap_cm-1": 0, "zero_point_energy_meV_per_atom": 31.4, "vibrational_free_energy_meV_per_atom": {"50 K": 31, "100 K": 26, "200 K": 6, "298 K": -25, "600 K": -163, "1000 K": -406}, "vibrational_entropy_J_per_K_mol_atoms": {"50 K": 4.5, "100 K": 12.7, "200 K": 25.8, "298 K": 34.8, "600 K": 51.6, "1000 K": 64.2}, "isochoric_heat_capacity_J_per_K_mol_atoms": {"50 K": 8.1, "100 K": 15.6, "200 K": 21.6, "298 K": 23.3, "600 K": 24.5, "1000 K": 24.8}, "isochoric_specific_heat_at_298_K_J_per_g_K": 0.411, "mean_on_site_force_constant_N_per_m": {"Ba": 112, "Sr": 105, "Cu": 32, "S": 94, "F": 77}, "rms_displacement_along_one_axis_at_298_K_Å": {"Ba": 0.088, "Sr": 0.091, "Cu": 0.149, "S": 0.098, "F": 0.101}, "rms_displacement_along_one_axis_at_0_K_Å": {"Ba": 0.037, "Sr": 0.041, "Cu": 0.06, "S": 0.053, "F": 0.062}, "rms_displacement_by_axis_at_298_K_Å": {"Ba": {"c": 0.093, "perpendicular to c": 0.086}, "Sr": {"c": 0.092, "perpendicular to c": 0.091}, "Cu": {"c": 0.13, "perpendicular to c": 0.158}, "S": {"c": 0.103, "perpendicular to c": 0.096}, "F": {"c": 0.107, "perpendicular to c": 0.099}}}, "structure": {"cell": {"a": 4.012, "c": 8.879}, "sites": [["Ba", "1a", 0, 0, 0], ["Sr", "1b", 0.5, 0.5, 0.3485], ["Cu", "2c", 0.5, 0, 0.6664], ["S", "1a", 0, 0, 0.5169], ["S", "1b", 0.5, 0.5, 0.8195], ["F", "2c", 0.5, 0, 0.1887]], "relaxed_in": "r²SCAN", "starting_structure": "a calculated one from the Open Quantum Materials Database"}, "ground_state": {"method": "r²SCAN", "program": "dft", "energy_above_hull_meV_per_atom": 8, "magnetic_order": "none"}, "notes_on_the_results": {"notes": ["The zone's boundary is listed only where a wave doubles the cell. The softest mode there has 41% of its kinetic energy on Ba and 34% on Cu, and moves the atoms mostly perpendicular to c.", "The spectrum has no gap wider than 6 cm⁻¹."]}, "run_times": {"this_property": ["r²SCAN single point, 13 runs (8 atoms, 256 k-points): 18 to 39 s each on 4 vCPUs (AMD EPYC), summing to 7.6 min.", "r²SCAN single point, 44 runs: from 16 s (16 atoms, 128 k-points) to 57 s (32 atoms, 64 k-points) on 16 vCPUs (AMD EPYC), summing to 21 min.", "r²SCAN DFPT permittivity and Born charges with their ground state (8 atoms, 100 k-points, further k-points of its own for the field's response): 55 s on 4 vCPUs (AMD EPYC).", "phonopy, phonon spectrum and thermal properties from given force constants (8 atoms): 1 s on 4 vCPUs (AMD EPYC).", "phonopy, phonon density of states from given force constants (8 atoms): 2 s on 4 vCPUs (AMD EPYC).", "phonopy, phonon dispersion from given force constants (8 atoms): 1 s on 4 vCPUs (AMD EPYC).", "Together these used 6.1 vCPU-hours."]}}